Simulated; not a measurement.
{"film": "amorphous In–Ga oxide (In:Ga = 2:1)", "defect": "one N in place of an O", "series": "N atoms in place of O in amorphous In–Ga oxide (In:Ga = 2:1), from site to site", "method": "Plane-wave PAW DFT in our DFT code, at the one k-point (¼, ¼, ¼) and at the film's own fixed lattice. r²SCAN found the structures, with the middle of a smooth cutoff at 330 eV in the searches and then at 540 eV. HSE06, DD-PBE0 and HISS are single points at those structures, at 510 eV. DD-PBE0 has 1/ε∞ = 0.259 of exact exchange, by the film's calculated ε∞, and HISS is a double range-separated hybrid. An even number of electrons was relaxed without spin, and then tested for a lower magnetic state in r²SCAN, but not in the hybrids. \"HSE06, relaxed\" is no single point, but has each structure converged again in HSE06. At each charge DFT relaxed starting structures about the site. Where a first round of those gave a form of the wanted sort, with an even number of electrons, a learned potential proposed more. The lowest form of that sort was taken, which needn't be the lowest in the cell. Where hops were searched, it then settled, step by step, into any lower minimum that it reaches with its charge kept, either over less than 0.2 eV or, if that minimum is no hop away, by a way no higher than its lowest hop. The film wasn't annealed about it. At −1 it's the ion N³⁻ at the chosen O's site, or within 2.5 Å of it. At 0 that N has one hole, and at +1 it's bonded to a neighbouring O, wherever the two then lie. A lone N with two holes, or one that is bonded to several O, wasn't searched. A single hole counts as trapped if two atoms have at least 0.45 of its spin in r²SCAN, by Hirshfeld's moments. r²SCAN tends to spread a hole, and to distort the film too little about it. It may find none where a hybrid would, and the hybrids' single points may bind one too weakly. That, or a missed form, would make the correlation energy U too low. A formation energy has the Fermi level at the same method's conduction edge, counts N from ½N₂ and O from ½O₂ at rest, and has Kumagai and Oba's correction for a charge's images. A level (q/q′) is the Fermi level at which those charges' lowest forms tie. Unless they say otherwise, levels are counted from the same method's conduction edge in the perfect cell, with its atoms at rest, so a positive one is in the band. The valence edge is that cell's highest filled level, and a level under it means that the holes would rather be in the band. Two charges' forms may lie at different places, and what is calculated from both then includes the energy of that move. The edges are from a 2×2×2 mesh through Γ. Electrons that spread over more than a quarter of the atoms are the band's, and give no value. Atoms' charges and spins, lengths and harmonic wavenumbers are r²SCAN's, the last with all but the defect's own atoms held. A free energy adds the ideal gases, those atoms' modes and an O₂'s spin states, less the chosen O's three modes for each O of the film that those atoms include or replace, and no other change in the film's vibrations or edges. To see whether the glass itself had relaxed, each of r²SCAN's forms was undone and relaxed, which can miss a gain. A form one hop away wasn't, and may include one. It's the end of a hop that was recorded, and others may end lower. In, Ga and Zn count as bonded to O, F or N within 2.65, 2.35 and 2.5 Å, and to Cl within 0.35 more. Two anions are bonded within 2.1 Å, or 2.3 with Cl. A metal's count of O leaves out an added O₂. Its bond to O is broken or made if it passes that length by 0.15 Å on both sides. Coordinates are in Å from the middle of the defect's anions, or from the O that has most of a lone hole, as are a form's distances to the chosen site and to other forms. The film's change leaves out any atom that is added or taken out, with its bonds.", "film's_making": "The film is modelled by 8 cubic, periodic and stoichiometric cells of 180 atoms, with no surface and no hydrogen of their own. A learned potential cooled each from a melt, at 10 K/ps from 1,900 to 700 K, at no pressure. r²SCAN relaxed the cells to zero pressure, though a cube keeps a shear stress of about 1 GPa, and aged them: it put a vacancy (neutral, and +2) or a proton at each O, or a hydride beside each metal atom, relaxed, undid that and relaxed again, and kept any form that was over 0.04 eV lower with no O–O or metal–metal bond. A wider search can still find lower ones. A sputtered or ALD film isn't made so, and its structure may differ.", "known_errors": "At 30 sites of ten such defects in three compositions, r²SCAN's search was repeated with up to twice the starts and other random shakes. Of their 55 forms, 51 kept their energy within 0.05 eV. The other four differed by 0.3 to 0.5 eV (20 to 35% of r²SCAN's mean gap), two each way, so a search can miss a lower form. In cells four times as large, relaxed again in r²SCAN at the lower cutoff and with no new search, 55 formation energies moved by 0.13 eV, and 39 levels by 0.12 (root mean squares; both about 9% of that gap). Those of charged added O, of two holes and of two trapped electrons moved by up to 0.5. At the same structures, 16 r²SCAN levels differed in VASP by 0.04 eV, and 47 formation energies by 0.08 (root mean squares; 3 and 6% of that gap). From each method's conduction edge, 27 two-electron levels of added O, and of N, F or Cl in an O's place, lay on average 0.60 eV higher in r²SCAN than in the RPA with G₀W₀'s edge, and 0.42 higher in HSE06 (20 and 14% of G₀W₀'s gap). DD-PBE0's and HISS's differed from the RPA's by 2 and 4% of it (root mean squares).", "lab_check": "No energy or level of this defect in an amorphous film was compared with a measurement, so those and their trends with composition are unchecked. In crystals, the enthalpies of making Zn₃N₂, GaN and InN from their metals' oxides and N₂, with O₂ given off, were compared with measured ones, at 298 K and with r²SCAN's harmonic modes. HSE06's were 8% too low (0.39 eV for each N; a root mean square), which misses our bar of 0.2 eV, DD-PBE0's 8%, r²SCAN's 6% and HISS's 3%. HSE06's changes between metals were off by 22% of the measured changes, within our bar of 50%. In crystalline ZnO, the (0/−1) level's depth under the conduction edge was compared with a measured optical threshold. HSE06's was 45% too shallow (0.95 eV), which misses our bar of 0.3 eV, r²SCAN's 72%, DD-PBE0's 30% and HISS's 27%, though a threshold can overstate a level's depth. There HSE06 puts most of the neutral form's hole on N, as is observed. The level's change between oxides is unchecked. HSE06's gap of amorphous InGaZnO₄ is 21% under measured ones, and DD-PBE0's and HISS's are 8 to 9% over.", "cell": {"atoms": "In48 Ga24 O108", "side_Å": 13.25, "film's_density_g/cm³": 6.44}, "site": "cell 1, site 134 (In3Ga), an O that was chosen at random, apart from its cell's others", "that_O_in_the_perfect_film": {"its_metals_(and_how_many_O_each_has)": "Ga at 1.90 Å (5 O), In at 2.14 Å (6 O), In at 2.20 Å (6 O), In at 2.43 Å (6 O)", "Bader_charge_e": -1.32, "electron's_potential_energy_over_the_mean_at_O_eV": 0.1, "atoms_within_3.5_Å_of_it_xyz": "O 0.00 0.00 0.00; Ga -0.86 0.97 1.39; In -1.69 -0.66 -1.14; In 1.37 0.29 -1.69; In 1.72 -0.74 1.54; O 1.05 1.26 2.03; O -2.61 0.07 0.67; O 0.22 -1.48 -2.29; O 2.70 -0.54 -0.30; O -0.89 2.75 0.72; O -1.80 -2.42 0.15; O -2.01 1.34 -1.96; O 1.82 2.38 -1.24; O 0.38 -1.17 3.10; In 2.12 2.48 0.80; Ga -1.70 2.83 -0.92"}, "cell's_gap_eV": {"r²SCAN": 1.44, "HSE06": 2.44, "DD-PBE0": 3.22, "HISS": 3.4, "HSE06, relaxed": 2.55}, "calculated_static_permittivity_in_the_correction": 14.8, "charges": [{"charge": "+1", "starting_structures": "33", "it_is": "N bonded to an O", "bonds": ["O–N at 1.551 Å"], "its_anions": [{"atom": "O", "its_metals_(and_how_many_O_each_has)": "Ga at 1.91 Å (5 O), Ga at 2.11 Å (5 O), In at 2.44 Å (5 O)", "Bader_charge_e": -0.95}, {"atom": "N", "its_metals_(and_how_many_O_each_has)": "Ga at 1.96 Å (4 O), In at 2.19 Å (5 O), In at 2.27 Å (5 O)", "Bader_charge_e": -0.89}], "from_the_chosen_site_Å": 1.67, "film's_change": {"furthest_move": "O by 0.95 Å", "move_over_0.5_Å": "3 O", "bonds_broken": "2 In–O", "bonds_made": "1 In–O and 1 Ga–O"}, "atoms_within_3.5_Å_xyz": "O -0.48 -0.60 0.13; N 0.48 0.60 -0.13; In -0.88 0.77 -1.85; Ga 0.41 -2.27 0.42; Ga -0.14 2.19 0.82; O -1.95 1.52 -0.09; Ga -2.43 -0.11 0.76; In 2.47 0.48 0.94; O 2.13 -1.74 1.08; O 1.31 0.11 2.68; O 1.05 -0.09 -2.94; O 1.78 2.51 1.25; O -1.11 -3.24 0.18; O 1.44 -2.89 -1.19; O -0.85 2.29 2.50", "its_own_atoms'_wavenumbers_cm⁻¹": [764, 636, 514, 499, 326, 206], "highest_filled_Kohn–Sham_level,_where_it's_over_the_valence_edge_and_lies_at_the_defect,_from_the_conduction_edge_eV": {"r²SCAN": -1.04, "HSE06": -1.96, "DD-PBE0": -2.73, "HISS": -2.85, "HSE06, relaxed": -1.92}, "formation_energy_eV": {"r²SCAN": 5.29, "HSE06": 5.39, "DD-PBE0": 5.76, "HISS": 6.15, "HSE06, relaxed": 5.45}, "of_which_the_images'_correction_in_r²SCAN_eV": 0.08, "to_add_for_a_free_energy_eV": {"against": "1 bar of N₂ and 0.2 bar of O₂", "100 °C": -0.06}}, {"charge": "0", "starting_structures": "8, of which 1 shared their charge with a band, or had no bond to hold it", "its_anions": [{"atom": "N", "its_metals_(and_how_many_O_each_has)": "Ga at 1.93 Å (4 O), In at 2.25 Å (5 O), In at 2.25 Å (5 O), In at 2.28 Å (5 O)", "Bader_charge_e": -1.24, "spin": 0.65}], "atoms_with_at_least_0.1_of_the_hole's_spin": [{"atom": "N", "its_metals_(and_how_many_O_each_has)": "Ga at 1.93 Å (4 O), In at 2.25 Å (5 O), In at 2.25 Å (5 O), In at 2.28 Å (5 O)", "Bader_charge_e": -1.24, "spin": 0.65, "is_the_defect's_own_atom": true}, {"atom": "O", "its_metals_(and_how_many_O_each_has)": "In at 2.03 Å (4 O), Ga at 2.10 Å (4 O), In at 2.21 Å (5 O)", "Bader_charge_e": -1.23, "spin": 0.15, "from_the_first_Å": 2.52, "is_the_defect's_own_atom": false}], "from_the_chosen_site_Å": 0.14, "film's_change": {"furthest_move": "O by 0.15 Å"}, "atoms_within_3.5_Å_xyz": "N 0.00 0.00 0.00; Ga -1.02 0.99 1.31; In 1.33 0.30 -1.79; In -1.78 -0.57 -1.26; In 1.64 -0.70 1.42; O 0.96 1.35 1.90; O 2.72 -0.46 -0.40; O 0.13 -1.45 -2.38; O -2.74 0.14 0.55; O -1.80 -2.28 0.10; O -1.03 2.78 0.63; O 0.35 -1.13 3.04; O 1.75 2.42 -1.36; O -2.14 1.41 -2.07; In 2.06 2.54 0.67", "formation_energy_eV": {"r²SCAN": 4.86, "HSE06": 4.94, "DD-PBE0": 4.95, "HISS": 5.1, "HSE06, relaxed": 4.94}}, {"charge": "−1", "starting_structures": "25", "it_is": "a nitride ion", "its_anions": [{"atom": "N", "its_metals_(and_how_many_O_each_has)": "Ga at 1.90 Å (4 O), In at 2.19 Å (4 O), In at 2.20 Å (5 O), In at 2.22 Å (5 O)", "Bader_charge_e": -1.59}], "from_the_chosen_site_Å": 0.25, "film's_change": {"furthest_move": "O by 0.81 Å", "move_over_0.5_Å": "1 O", "bonds_broken": "1 In–O", "bonds_made": "1 In–O"}, "atoms_within_3.5_Å_xyz": "N 0.00 0.00 0.00; Ga -1.02 0.99 1.26; In 1.53 -0.98 1.22; In 1.24 0.24 -1.79; In -1.70 -0.73 -1.22; O 2.68 -0.65 -0.52; O -2.84 -0.07 0.46; O 0.60 1.82 2.17; O 0.14 -1.59 -2.43; O -1.24 2.73 0.55; In 1.90 2.38 0.68; O -1.95 -2.57 -0.01; O 1.75 2.34 -1.40; O 0.42 -1.19 2.99; O -2.19 1.25 -2.15", "its_own_atoms'_wavenumbers_cm⁻¹": [682, 526, 384], "highest_filled_Kohn–Sham_level,_where_it's_over_the_valence_edge_and_lies_at_the_defect,_from_the_conduction_edge_eV": {"r²SCAN": -0.86, "HSE06": -1.7, "DD-PBE0": -2.46, "HISS": -2.51, "HSE06, relaxed": -1.81}, "formation_energy_eV": {"r²SCAN": 4.48, "HSE06": 4.23, "DD-PBE0": 3.91, "HISS": 4.04, "HSE06, relaxed": 4.14}, "of_which_the_images'_correction_in_r²SCAN_eV": 0.1, "to_add_for_a_free_energy_eV": {"against": "1 bar of N₂ and 0.2 bar of O₂", "100 °C": -0.05}}], "between_the_charges'_forms_in_r²SCAN_Å": {"+1 and 0": 1.7, "+1 and −1": 1.8, "0 and −1": 0.2}, "levels_from_the_conduction_edge_eV": {"(+1/−1)": {"r²SCAN": -0.41, "HSE06": -0.58, "DD-PBE0": -0.92, "HISS": -1.05, "HSE06, relaxed": -0.66}, "(+1/0)": {"r²SCAN": -0.44, "HSE06": -0.45, "DD-PBE0": -0.8, "HISS": -1.05, "HSE06, relaxed": -0.51}, "(0/−1)": {"r²SCAN": -0.38, "HSE06": -0.7, "DD-PBE0": -1.04, "HISS": -1.06, "HSE06, relaxed": -0.8}}, "those_levels_over_the_valence_edge_eV": {"(+1/−1)": {"r²SCAN": 1.03, "HSE06": 1.86, "DD-PBE0": 2.3, "HISS": 2.34, "HSE06, relaxed": 1.89}, "(+1/0)": {"r²SCAN": 1.0, "HSE06": 1.99, "DD-PBE0": 2.41, "HISS": 2.35, "HSE06, relaxed": 2.04}, "(0/−1)": {"r²SCAN": 1.06, "HSE06": 1.73, "DD-PBE0": 2.18, "HISS": 2.34, "HSE06, relaxed": 1.75}}, "correlation_energy_U,_the_second_electron's_level_less_the_first's_eV": {"r²SCAN": 0.06, "HSE06": -0.25, "DD-PBE0": -0.23, "HISS": -0.01, "HSE06, relaxed": -0.29}, "stablest_of_these_charges_at_the_conduction_edge,_before_any_hop": {"r²SCAN": "−1", "HSE06": "−1", "DD-PBE0": "−1", "HISS": "−1", "HSE06, relaxed": "−1"}, "those_methods_agree_on_it": true, "note_on_the_runs": "A run of rough relaxations has up to four, with the time of all and the steps of the longest.", "run_times": ["rough r²SCAN relaxations of a search, in our DFT code, 33 runs (180 atoms): 80 to 1,362 s each on 4 vCPUs (AMD EPYC, Intel Xeon).", "relaxations with a learned potential, and not DFT, 2 runs (180 atoms): 7 to 14 s each on one shared H100.", "r²SCAN relaxation and single point, in our DFT code, 3 runs (180 atoms): 211 to 919 s each on 8 vCPUs (AMD EPYC, Intel Xeon).", "single points in HSE06, DD-PBE0, HISS, with the search for lower states, in our DFT code, 2 runs (180 atoms): 999 to 1,696 s each on 16 vCPUs (AMD EPYC, Intel Xeon).", "HSE06 relaxation and single point, in our DFT code, 2 runs (180 atoms): 572 to 1,019 s each on 16 vCPUs (AMD EPYC, Intel Xeon).", "r²SCAN force constants by finite differences, in our DFT code, 3 runs (180 atoms): 180 to 445 s each on 8 vCPUs (AMD EPYC).", "single points in HSE06, DD-PBE0, HISS, with the search for lower states, in our DFT code (180 atoms): 125 s on one H100.", "HSE06 relaxation and single point, in our DFT code (180 atoms): 52 s on one H100.", "the molecule N₂ in each method, with its modes, in our DFT code (2 atoms): 376 s on 8 vCPUs (Intel Xeon).", "the molecule O₂ in each method, in our DFT code (2 atoms): 82 s on one H200.", "rough r²SCAN relaxations of a search, in our DFT code (180 atoms): 18 s on one H200.", "r²SCAN relaxation and single point, in our DFT code (180 atoms): 16 s on one H200.", "single points in HSE06, DD-PBE0, HISS, with the search for lower states, in our DFT code (180 atoms): 48 s on one H200.", "HSE06 relaxation and single point, in our DFT code (180 atoms): 24 s on one H200.", "single points in r²SCAN, HSE06, DD-PBE0, HISS, with the search for lower states, in our DFT code (180 atoms): 141 s on one H200.", "single points in HSE06, with the search for lower states, in our DFT code (180 atoms): 38 s on one H200."]}